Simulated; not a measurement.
{"formula": "BiSbO4", "space_group": "C2/c", "property": "point defect", "of": {"defect": "Sb on Bi's site"}, "method": {"name": "r²SCAN supercell at one k-point, searched from several starting structures in PBEsol, corrected for its size, and set against HSE06's band edges", "program": "VASP 6.6.1, with our DFT code for the band edges and the permittivity, our DFT code for the search for higher spins, and pydefect 0.10.1 for the correction", "known_error": "This sort of defect wasn't checked systematically, but donors' levels deeper than 0.1 eV were 0.4 eV from measured ones on average, and anion vacancies' 0.6 eV; formation energies were 0.5 eV off for Schottky and Frenkel pairs, nearly all in halides, and a like calculation of neutral oxygen vacancies was 0.8 eV off."}, "notes": ["Charges from +2 to −2 were calculated, in a supercell of 60 atoms whose images lie 9.5 Å apart. There, at one mean-value k-point, away from Γ, VASP relaxed 16 defect structures with PBEsol, and then, with r²SCAN, the best at each charge that the defect held. A relaxation stops, often at its first step in the second functional, once it is predicted to gain under 4 meV more in the first or 8 meV in the second, and that gain is counted. One that runs out of steps may have up to 50 meV left. The size correction (after Kumagai and Oba) uses a static permittivity of 15 to 25 by axis.", "The remaining notes are on the crystal's structure and ground state.", "With spin–orbit coupling a gap in r²SCAN is usually too narrow, so it needn't be nearer the real one than the gap without."], "values": {"host_band_gap_eV": 4.29, "stable_charges": null, "transition_levels": [{"charges": "+2/+1", "above_valence_band_eV": null, "below_conduction_band_eV": null}, {"charges": "+1/0", "above_valence_band_eV": null, "below_conduction_band_eV": null}], "formation_energy_with_fermi_level_at_valence_band_top_eV": {"+2": null, "+1": null, "0": -0.04}, "formation_energy_with_fermi_level_in_mid_gap_eV": -0.04, "growth_for_these_energies": {"favours_the_defect": "most", "chemical_potentials_from_elements_at_0_K_eV": {"Sb": -0.45, "Bi": -0.47}, "in_equilibrium_with": ["solid BiSb₃O₈ from our own calculations"]}, "opposite_growth": {"chemical_potentials_from_elements_at_0_K_eV": {"Sb": -3.06, "Bi": -1.63}, "in_equilibrium_with": ["O₂ gas at 1000 K and 1 bar", "solid Bi₃SbO₇ from the Materials Project"], "adds_to_formation_energy_eV": 1.45}, "unpaired_electrons": {"+2": null, "+1": 1, "0": 0}}, "structure": {"cell": {"a": 12.056, "b": 4.917, "c": 5.507, "beta": 104.96}, "sites": [["Bi", "4e", 0, 0.2379, 0.25], ["Sb", "4c", 0.25, 0.25, 0], ["O", "8f", 0.0963, 0.0921, 0.9614], ["O", "8f", 0.1879, 0.4599, 0.6828]], "relaxed_in": "r²SCAN", "starting_structure": "a measured one from the Crystallography Open Database"}, "ground_state": {"method": "r²SCAN", "program": "our DFT code", "energy_above_hull_meV_per_atom": 0, "magnetic_order": "none"}, "notes_on_the_results": {"notes": ["Aligned by the mean electrostatic potential, HSE06's valence-band top lies 0.77 eV below r²SCAN's, and its conduction-band bottom 0.23 eV above r²SCAN's, whose gap is 3.29 eV with the supercell's settings. These values leave out spin–orbit coupling, which narrows the ground state's gap by 0.19 eV. Unless it is said below, a deep level stays put while those edges move, so its depth changes by that edge's shift.", "At a charge of 0, it has 4 O at 2.01 to 2.22 Å, where Bi had 4 O at 2.15 to 2.31 Å. At a charge of +1, with one unpaired electron and 52% of the atoms' spin on one Sb and two O, it has 4 O at 1.95 to 2.14 Å, where Bi had 4 O at 2.15 to 2.31 Å, and lies 0.3 Å off the site. At a charge of +2, it has 4 O at 1.93 to 2.10 Å, where Bi had 4 O at 2.15 to 2.31 Å, and lies 0.3 Å off the site.", "Where a closed shell's last filled and first empty orbitals lay close in energy and were at least partly localised, our DFT code relaxed it in r²SCAN both without spin and as a triplet. For the charge of +2, where they lay 0.13 eV apart, the triplet puts a hole into the valence band, and so isn't counted as a state of the defect; its total energy is 0.01 eV lower than the closed shell's. With the true, wider gap the defect might hold such a triplet, so the spin at +2 is unsure in r²SCAN. No state with opposed spins and no net moment was sought.", "The following capture's numbers are only for information, and aren't settled, since the energy of one of its two charges isn't. At a charge of +1 the defect can capture an electron from the conduction-band bottom, which frees 3.37 eV. The atoms then move, by 2.2 amu^½ Å in mass-weighted distance, and give 0.66 eV to phonons, so the emission peaks at 2.71 eV. Of that relaxation, 0.30 eV is the correction for the cell's size, mostly for the ions' polarisation beyond it. The motion and its forces are only those within the cell. By the forces that set off that motion, the phonons' mean energy is 64 meV, and so the Huang–Rhys factor is 10. That makes the band 0.48 eV wide at half its height in the cold, and 0.53 eV at 300 K. The two states' parabolas cross 2.8 eV up, which is the classical barrier to capture without light. Any error in HSE06's gap passes into these energies. Stiff modes rule the phonons' mean energy, so the Huang–Rhys factor is a lower bound. In our tests in GaN, this method's emission peaks were 0.15 to 0.9 eV too low.", "This method gives each carrier all of its band edge's move from r²SCAN to HSE06, or none of it, though a carrier may really take a part. Carriers that several atoms near the defect share are given none, which may leave the calculated state too low at a charge of +2 and +1. So the energy at a charge of +2 or +1 turns on that, and isn't settled. That leaves the list of stable charges and the levels (+2/+1) and (+1/0) unsettled.", "These numbers aren't settled, and are only for information. The charges that came out stable are +2, +1 and 0. With the Fermi level at the valence-band top, the formation energy came out at −1.34 eV at a charge of +2 and −0.96 eV at +1. Counted from the valence-band top, the runs put the level (+2/+1) at 0.38 eV and the level (+1/0) at 0.92 eV.", "O₂ is taken as no richer than at 1000 K and 1 bar, and all else is at 0 K. When neutral it costs about nothing, so it mixes freely with the host.", "By this method, the last hole at a charge of +2 is bound hardly more deeply, if at all, than one that traps itself in the perfect crystal, which gains 0.43 eV with its self-interaction avoided. So it may belong or pass to the host, and that charge may not be stable. An electron that might trap itself beside it wasn't sought. Only the nearest neighbours are listed, so longer bonds may be left out. In such a compound of Bi, HSE06's gap may be too wide as well as too narrow, and the levels' depths err with it. The edges' error also passes into the formation energies of charged states, and of those with a shallow or localised carrier.", "The remaining notes are on the crystal's structure and ground state.", "Without spin–orbit coupling, a wide gap in r²SCAN of an oxide of Bi is typically within about 10% of the measured edge of absorption."]}, "run_times": {"this_property": ["Our DFT code, r²SCAN single point (12 atoms, 60 k-points): 7 s on 4 vCPUs (AMD EPYC).", "Our DFT code, HSE06 single point with band energies (12 atoms, 48 k-points, bands at 1 k-point): 37 s on 16 vCPUs (AMD EPYC).", "Our DFT code, r²SCAN single point with band energies (12 atoms, 120 k-points, bands at 4 k-points): 11 s on 4 vCPUs (AMD EPYC).", "Our DFT code, r²SCAN DFPT Γ-point phonons, permittivity and Born charges with their ground state (12 atoms, 60 k-points, further k-points of its own for the field's response): 15 s on 16 vCPUs (AMD EPYC).", "pydefect, finite-size charge corrections, 23 runs: 2 to 5 s each on 4 vCPUs (AMD EPYC), summing to 61 s.", "Our DFT code, r²SCAN relaxation of a supercell's atoms, to compare its spins, 2 runs (60 atoms, 1 k-point): 3.6 min (4 steps) and 9.6 min (spin-polarised, 5 steps) on 4 vCPUs (Intel Xeon).", "Its runs, timed or not, include those on the perfect crystal, and any on an element, but not those behind its hull of competing phases."]}}